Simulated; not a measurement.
{"formula": "CuZn2GaSe4", "space_group": "I-42m", "property": "quasiparticle band gap", "method": {"name": "G₀W₀ from r²SCAN with the DFT code's correction for the incomplete basis, without phonons or spin–orbit coupling, but for the values that name the coupling", "program": "The DFT code, with the basis correction from", "known_error": "In our tests on 40 compounds of Cu, G₀W₀ from r²SCAN with the basis correction and the self-energy's diagonal alone missed 26 measured band gaps by 0.3 eV on average (by 14% in the median) and by 0.8 at worst, and was too wide in 6 and too narrow in 20. It lay from 0.19 eV below to 0.78 eV above the 14 measured optical gaps, which excitons can lower, and differed from them by 7% in the median. Spin–orbit coupling was included in those tests."}, "notes": ["For the gap with spin–orbit coupling, each band edge is moved as the coupling moves it in r²SCAN.", "Excitons absorb light below this gap: by some tens of meV in a covalent semiconductor, by up to several tenths of an eV in an oxide, and by 1 to 4 eV where molecular ions or separate groups, such as NO₂⁻ or VO₄³⁻, hold them."], "values": {"band_gap_eV": 1.94, "gap_type": "direct", "valence_top_at": "Γ", "conduction_bottom_at": "Γ", "least_direct_gap_eV": 1.94, "numerical_error_eV": 0.25, "quasiparticle_weight_at_valence_top": 0.72, "quasiparticle_weight_at_conduction_bottom": 0.79, "gap_between_the_same_states_in_r²SCAN_eV": 1.04, "gap_between_the_same_states_with_bare_exchange_eV": 9.4, "band_gap_with_spin_orbit_eV": 1.9, "least_direct_gap_with_spin_orbit_eV": 1.9}, "structure": {"cell": {"a": 5.641, "c": 11.197}, "sites": [["Cu", "2a", 0, 0, 0], ["Zn", "4d", 0, 0.5, 0.25], ["Ga", "2b", 0, 0, 0.5], ["Se", "8i", 0.2492, 0.2492, 0.1226]], "relaxed_in": "r²SCAN", "starting_structure": "a calculated one from the Materials Project"}, "ground_state": {"method": "r²SCAN", "program": "dft", "energy_above_hull_meV_per_atom": 4, "band_gap_eV": 1.04, "magnetic_order": "none"}, "notes_on_the_results": {"notes": ["On 75 k-points, with the screening and the empty bands cut off at 100 eV, G₀W₀'s gap is an unconverged 1.58 eV between the final edge states. Extrapolating the mesh, from 32 and 75 points, changes that by +0.05 eV. The DFT code's own correction for the incomplete basis, taken from two further runs on that finer mesh, one without it and one with it and with the program's own choice of bands and screening cutoff, changes it by +0.31 eV. The numerical error is about ±0.25 eV, mostly from the basis. The basis's share of that error isn't measured for this crystal, but is taken as 40% of the correction, and at least 0.25 eV.", "The compact d levels of Cu and Zn converge very slowly with the basis in GW, so where they form a band edge, the gap rests on the DFT code's correction for that basis, and may be off by a few tenths of an eV. Its accuracy isn't established for Zn, where the error may be larger.", "As is usual, this G₀W₀ takes only the self-energy's diagonal, and linearises the quasiparticle equation. The weights Z are from the runs without the basis correction.", "The DFT code gives the quasiparticle levels and their correction for the basis, and our own scripts extrapolate them in k-points and interpolate them onto a denser mesh of k-points."]}, "run_times": {"this_property": ["G₀W₀@r²SCAN quasiparticle energies with their ground state (8 atoms, 32 k-points, 464 bands, 100 eV screening cutoff): 42 s on 4 vCPUs (AMD EPYC).", "G₀W₀@r²SCAN quasiparticle energies with their ground state (8 atoms, 75 k-points, 464 bands, 100 eV screening cutoff): 25 s on 16 vCPUs (AMD EPYC).", "r²SCAN single point with band energies (8 atoms, 75 k-points, bands at 15 k-points): 12 s on 4 vCPUs (AMD EPYC).", "G₀W₀@r²SCAN quasiparticle energies without the basis correction, with their ground state (8 atoms, 75 k-points, 464 bands, 100 eV screening cutoff): 47 s on 4 vCPUs (Intel Xeon).", "G₀W₀@r²SCAN quasiparticle energies with the basis correction, with their ground state (8 atoms, 75 k-points, 303 bands, 100 eV screening cutoff): 50 s on 4 vCPUs (Intel Xeon).", "r²SCAN+SOC single point with band energies (8 atoms, 75 k-points, with a search for the band edges over many further k-points): 13 s on 16 vCPUs (AMD EPYC).", "Together these used 20 vCPU-minutes."]}}